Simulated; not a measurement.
{"formula": "IrF5", "space_group": "C2/c", "property": "band gap and magnetic moments under pressure", "method": {"name": "r²SCAN+rVV10, from cells of slightly less and more volume with the shape and atoms relaxed, at 0 K", "program": "dft", "known_error": "In our tests of r²SCAN on nine mostly stiff crystals without moments, the gap's dE/d ln V was on average 1.0 eV from the measured one and its dE/dP 7 meV per GPa, though a soft crystal's error per GPa can be many times that, and those tests say nothing of a magnet's slopes."}, "notes": ["Its molecules, chains or layers are only weakly bound to one another, so the modulus, and any slope per GPa, is rough.", "The slopes leave out spin–orbit coupling, which can change them.", "The remaining notes are on the crystal's structure and ground state.", "Without a U, the gap in r²SCAN+rVV10 of a compound with moments on an open d shell can be several times too narrow.", "The magnetic orders were compared without spin–orbit coupling, which is strong on Ir, and can change which is lowest.", "r²SCAN+rVV10 can choose the wrong magnetic order, or give one to a crystal that really has none."], "caution": "Some of these results are doubtful; see the notes after them.", "structure": {"cell": {"a": 9.515, "b": 4.793, "c": 7.165, "beta": 112.44}, "sites": [["Ir", "4a", 0, 0, 0], ["F", "4e", 0, 0.1725, 0.25], ["F", "8f", 0.0955, 0.3181, 0.9514], ["F", "8f", 0.1923, 0.1423, 0.6393]], "relaxed_in": "r²SCAN+rVV10", "starting_structure": "a calculated one from the Alexandria database"}, "values": {"gap_slope_with_pressure_meV_per_GPa": -9.8, "gap_slope_with_log_volume_eV": 0.23, "least_direct_gap_slope_with_log_volume_eV": 0.18, "log_moment_slope_with_log_volume": 0.09, "hydrostatic_bulk_modulus_GPa": 23.6}, "ground_state": {"method": "r²SCAN+rVV10", "program": "dft", "energy_above_hull_meV_per_atom": 36, "band_gap_eV": 0.43, "band_gap_with_spin_orbit_eV": 0.47, "magnetic_order": "antiferromagnetic"}, "notes_on_the_results": {"notes": ["With 2% less and more volume (steps of 0.02 in ln V), and the shape and atoms relaxed, in the same magnetic order, the pressure changes by +0.52 and −0.43 GPa, which is a bulk modulus of 23.6 GPa. Each 1% of volume changes a by 0.41%, b by 0.45% and c by 0.08%, and the angles too.", "The r²SCAN+rVV10 gap changes by −5 meV when squeezed and by +4 meV when stretched, so dE/d ln V is 0.23 eV and dE/dP is −9.8 meV per GPa.", "The least direct gap changes by −4 meV when squeezed and by +3 meV when stretched, so its dE/d ln V is 0.18 eV and its dE/dP is −7.6 meV per GPa.", "The integral of the spin density's size, which is 0.34 μB per atom, changes by −0.18% when squeezed and by +0.17% when stretched, so d ln m/d ln V is 0.09.", "A slope of under 1 eV in the volume is within the method's error, so even its sign is unsure.", "The remaining notes are on the crystal's structure and ground state.", "By the formula's charges, its Ir has four 5d electrons, and in an octahedron spin–orbit coupling usually leaves such an ion with no moment (J = 0). So the real crystal may well have no moments on Ir, and no order of them. In our tests K₂OsBr₆ and Ba₂YIrO₆ kept their moments even with the coupling, though both are really non-magnetic (Warzanowski et al., doi:10.1103/PhysRevB.108.125120, 2023; and Hammerath et al., arXiv:1707.06027, 2017)."]}, "run_times": {"this_property": ["r²SCAN+rVV10 relaxation in a fixed cell, 7 runs (24 atoms, 140 k-points, spin-polarised): from 18 s (1 step) to 42 s (6 steps) on 16 vCPUs (AMD EPYC), summing to 3.5 min.", "r²SCAN+rVV10 single point with band energies, 3 runs (24 atoms, 140 k-points, spin-polarised): from 20 s (bands at 51 k-points) to 23 s (bands at 58 k-points) on 16 vCPUs (AMD EPYC), summing to 65 s.", "Together these used 73 vCPU-minutes."]}}